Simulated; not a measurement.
{"formula": "MgAl2SnO6", "space_group": "R3", "property": "electronic permittivity and Born charges", "method": {"name": "HSE06 perturbation theory, with the ions held, on the structure from r²SCAN", "program": "dft", "known_error": "In our tests of HSE06 on 19 crystals without moments, the electronic permittivity was typically 2% from the measured one, and at worst 35% too low."}, "notes": ["The indices and the reflectance, at normal incidence, hold well below the gap and above the vibrations, and the polarisability is by Clausius and Mossotti's relation. A single permittivity is a mean over directions, and the single index and the reflectance follow from the mean electronic permittivity. The principal indices are listed lowest first, and the birefringence is their spread.", "Tensors have x along a and y in the plane of a and b, and a Born tensor is that of the atom at its site's listed position, with a row for each direction of the field. An element's sites are numbered in the structure's order.", "The structure's stability wasn't tested in HSE06.", "The values leave out spin–orbit coupling.", "The remaining notes are on the crystal's structure and ground state.", "The gap in r²SCAN is typically 20 to 30% too narrow, by our tests."], "structure": {"cell": {"a": 5.011, "c": 13.394}, "sites": [["Mg", "3a", 0, 0, 0], ["Al", "3a", 0, 0, 0.2129], ["Al", "3a", 0, 0, 0.7097], ["Sn", "3a", 0, 0, 0.5016], ["O", "9b", 0.049, 0.3479, 0.7794], ["O", "9b", 0.0532, 0.704, 0.279]], "relaxed_in": "r²SCAN", "starting_structure": "a calculated one from the Alexandria database"}, "values": {"electronic_permittivity": 3.33, "refractive_index": 1.83, "principal_refractive_indices": [1.801, 1.838, 1.838], "birefringence": 0.037, "reflectance_below_the_gap": 0.085, "electronic_polarisability_Å3_per_formula_unit": 10.1, "electronic_permittivity_tensor": [[3.38, 0, 0], [0, 3.38, 0], [0, 0, 3.24]], "born_charges_e": [{"site": "Mg", "mean": 2.16, "tensor": [[2.14, 0.17, 0], [-0.17, 2.14, 0], [0, 0, 2.2]]}, {"site": "Al1", "mean": 2.99, "tensor": [[3.17, 0.03, 0], [-0.03, 3.17, 0], [0, 0, 2.62]]}, {"site": "Al2", "mean": 3.1, "tensor": [[2.95, -0.22, 0], [0.22, 2.95, 0], [0, 0, 3.4]]}, {"site": "Sn", "mean": 3.93, "tensor": [[4.01, 0, 0], [0, 4.01, 0], [0, 0, 3.79]]}, {"site": "O1", "mean": -2.06, "tensor": [[-2.13, -0.01, 0.23], [0.01, -2.09, -0.31], [0.37, -0.34, -1.95]]}, {"site": "O2", "mean": -2.0, "tensor": [[-2.19, 0.21, -0.01], [0.18, -1.77, 0.18], [-0.03, 0.25, -2.05]]}]}, "ground_state": {"method": "r²SCAN", "program": "dft", "energy_above_hull_meV_per_atom": 69, "magnetic_order": "none"}, "run_times": {"this_property": ["HSE06 single point (10 atoms, 3×3×3 k-mesh): 13 s on 16 vCPUs (Intel Xeon).", "HSE06 DFPT permittivity and Born charges with their ground state (10 atoms, 3×3×3 k-mesh, further k-points of its own for the field's response): 13 s on 16 vCPUs (AMD EPYC).", "Together these used 6.9 vCPU-minutes."]}}